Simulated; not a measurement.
{"material": "amorphous SiO₂/largely crystalline HfO₂ with an oxide layer of Hg, at 3.6×10¹⁴ cations/cm²", "family": "thinner and thicker dipole layers between amorphous silica and largely crystalline hafnia", "design": {"dopant": "Hg", "codopant": null, "share": 50, "cations": 4}, "added_cations_1e14_per_cm2": {"Hg": 3.63}, "method": "Learned potentials made this structure. NEP89 quenched the two films, and PET-MAD relaxed them, and then, with every mass set to 25 u, melted the middle of the stack at 5000 K, held it at 3200 K for 4.5 ps, cooled it to 1400 K in 9 ps and then to 100 K, and relaxed it. r²SCAN at 500 eV (PAW, Γ point, dipole correction) then relaxed it for up to 12 steps, towards 0.12 eV/Å. Atoms tagged 0 stayed where the potentials put them, and those tagged 2 moved as one body. The undoped stacks' and crystalline oxides' values were calculated beforehand in the DFT code, with the same PAW files. A threshold shift is the vacuum step of a blank, which is the same stack with a layer of HfO₂, less this stack's. The blank's layer has as many cations as this one. What HSE06 adds to the blank is taken from a blank with eight. No cell was tested for whether bonds still join the silica to the hafnia.", "check_against_measurements": "At this dose the method failed its check. With La, Al and Y, mean shifts from the blank were 0.165 V off, where predicting no shift gives 0.166, though the three came out in the measured order. From the stack with no layer, which wasn't the check's zero, they were 0.05 V off. The measured values were interpolated or scaled from other doses, and the other elements and quantities are unchecked at this one. No measured shift was compared for Hg.", "limits": "There is no silicon channel, gate metal or fixed charge, and the layer was put at the interface by hand. The potentials have no explicit long-range electrostatics. PET-MAD's energies favour large dipoles more than r²SCAN's do, so it probably exaggerates differences between layers. The slab's free faces can set its gap. The melt's height is fixed by an assumed volume for each oxide, which the added thickness mostly repeats.", "note": "This is one small glass. Its step scatters from glass to glass by 0.6 to 1.2 V, depending on the layer, so only the mean of many is a prediction. A state's shares are as the DFT code divides it among the atoms, and another division would give other shares.", "zero_of_the_shifts": "The blank only adds HfO₂ to HfO₂, which should shift nothing, yet its vacuum step lies 0.21 ± 0.05 V from that of the stack with no layer, for an unknown cause. So the zero of these shifts is unsure by about that much, and those from the blank were mostly more negative than the measured ones.", "threshold_shift_of_all_cells_V": {"mean": -0.625, "standard_error": 0.087, "cells": 96, "mean_from_the_stack_with_no_layer": -0.365}, "r2SCAN": {"vacuum_step_hafnia_less_silica_eV": -1.493, "slab_gap_eV": 3.079, "highest_filled_state_shares": {"O": 0.96, "Si": 0.0, "Hf": 0.04, "Hg": 0.0}, "lowest_empty_state_shares": {"O": 0.52, "Si": 0.02, "Hf": 0.05, "Hg": 0.41}, "threshold_shift_V": 0.321, "largest_force_left_eV_per_angstrom": 0.075, "dopants": {"Hg": {"effective_coordination_number": 2.57, "oxygen_bond_angstrom": 2.116, "share_of_its_oxygens_on_Si": 0.5, "share_of_its_oxygens_on_Hf": 0.62}}, "Si_O_Si_bridges": 43, "oxygens_on_one_Si": 10, "O_O_bonds": 0}, "structure_from_the_learned_potentials": {"cell_angstrom": [10.5, 10.5, 28.0], "elements": "O Si O Si O O O Si O O Si Si O O Si Si O Si O Si O O O O O O Si O O Si Si O Si O O O O O O O O O Si O Si Si Si Si O O O O O O O O Si Si O O O O Si Si O O Si O O O O Si O O Hf O Hf O O O O O O O Hf Hf O Hf O O O O O O O O O O O Hf O Hf O O O Hf Hf O Hf O Hf O O O O Hf O O O O O Hf Hf Hf O Hf O Hf O O O O O Hf Hf O Hf Hf Hf O Hf O Hf O O Hg Hg O Hg O O Hg", "tags": "10011010111001110001011000111001110010000001100101111000100010110011111012112111111111122212211122222221211122212221212122211111222121122221112211111111", "positions_angstrom": [[5.825, 1.497, 12.643], [8.084, 5.656, 6.761], [2.458, 1.23, 7.958], [9.945, 2.201, 14.276], [4.092, 6.174, 10.098], [4.621, 7.228, 5.666], [2.566, 3.158, 10.003], [8.967, 0.831, 7.346], [3.906, 7.296, 12.494], [5.443, 8.403, 10.76], [3.133, 3.497, 11.482], [7.81, 8.662, 6.963], [7.625, 8.585, 8.596], [8.504, 7.23, 10.646], [3.117, 6.428, 11.376], [6.527, 9.146, 9.748], [8.011, 5.58, 8.39], [2.859, 3.557, 5.928], [8.404, 7.239, 6.434], [6.762, 8.603, 14.747], [5.014, 1.647, 7.404], [6.808, 10.198, 14.405], [9.839, 3.041, 12.852], [6.356, 9.006, 6.331], [0.539, 3.223, 8.126], [4.599, 8.04, 8.13], [6.015, 2.578, 11.452], [9.248, 4.745, 10.742], [6.365, 7.88, 13.306], [5.016, 5.669, 6.08], [3.93, 6.607, 8.556], [7.521, 9.63, 10.956], [1.227, 7.402, 9.36], [2.668, 4.995, 11.966], [9.648, 1.973, 6.397], [4.716, 5.544, 7.658], [1.266, 0.914, 10.356], [10.43, 6.488, 9.114], [6.643, 5.344, 5.996], [5.637, 10.237, 8.919], [2.336, 6.854, 8.314], [2.965, 3.714, 7.54], [6.07, 1.26, 8.551], [7.428, 3.243, 11.728], [5.114, 8.372, 12.361], [10.417, 3.417, 6.607], [4.815, 8.59, 6.6], [8.767, 8.658, 11.403], [9.85, 0.458, 8.64], [9.99, 9.624, 11.001], [4.793, 1.19, 15.137], [2.698, 2.503, 12.692], [1.795, 7.209, 10.88], [3.967, 4.629, 5.333], [7.546, 1.38, 7.904], [0.984, 8.976, 9.205], [5.492, 0.48, 13.836], [3.644, 0.997, 6.815], [3.87, 9.921, 6.385], [9.304, 4.615, 6.376], [4.771, 3.607, 11.524], [1.226, 3.705, 5.625], [8.998, 5.983, 9.701], [8.75, 4.071, 12.161], [8.76, 9.914, 6.558], [3.258, 1.998, 5.569], [0.275, 10.303, 9.758], [4.608, 9.788, 13.064], [6.0, 2.053, 9.934], [8.316, 5.201, 13.236], [1.542, 8.317, 18.986], [2.073, 2.758, 8.492], [8.211, 5.711, 18.877], [3.141, 9.08, 20.845], [8.483, 2.225, 17.118], [0.524, 8.287, 15.977], [1.389, 7.966, 21.13], [2.748, 5.652, 16.754], [2.349, 0.359, 17.329], [3.266, 8.151, 17.051], [10.007, 6.348, 17.36], [6.664, 6.054, 16.969], [1.548, 2.891, 18.974], [5.629, 8.195, 15.802], [3.216, 9.454, 18.59], [3.051, 4.347, 18.472], [1.401, 5.49, 18.855], [10.14, 0.053, 22.233], [8.388, 4.15, 22.659], [4.887, 4.15, 22.667], [4.736, 5.218, 15.049], [8.391, 1.344, 22.608], [1.392, 9.404, 22.657], [4.718, 5.575, 18.424], [6.531, 3.342, 16.979], [4.897, 3.089, 18.987], [10.139, 9.08, 20.844], [8.388, 9.402, 22.659], [4.889, 6.593, 22.61], [3.141, 5.3, 22.235], [10.136, 1.303, 20.648], [3.141, 0.049, 22.236], [1.386, 6.594, 22.602], [7.004, 0.813, 17.47], [1.385, 1.346, 22.606], [10.034, 9.158, 14.465], [10.003, 4.772, 18.812], [1.532, 9.32, 13.711], [6.64, 0.051, 22.235], [3.142, 3.83, 20.844], [8.388, 2.714, 21.133], [8.215, 8.25, 15.461], [6.635, 3.831, 20.846], [3.141, 1.303, 20.653], [4.89, 9.401, 22.662], [1.1, 2.055, 17.139], [6.634, 6.554, 20.653], [0.882, 2.431, 15.092], [6.637, 9.082, 20.843], [9.992, 0.951, 17.231], [10.139, 6.552, 20.649], [8.388, 7.966, 21.133], [6.638, 5.299, 22.237], [1.416, 7.094, 17.374], [3.248, 2.99, 16.877], [8.228, 7.214, 17.351], [5.024, 8.57, 19.053], [4.647, 6.575, 16.598], [1.392, 4.152, 22.659], [3.14, 6.553, 20.652], [4.893, 1.344, 22.612], [8.295, 3.162, 19.018], [8.391, 6.591, 22.603], [5.062, 1.945, 17.112], [6.529, 4.578, 18.588], [10.14, 3.828, 20.844], [4.889, 7.963, 21.134], [1.391, 2.714, 21.132], [10.14, 5.3, 22.232], [9.885, 0.571, 14.07], [6.474, 10.064, 18.94], [9.088, 8.361, 12.949], [4.888, 2.713, 21.136], [6.638, 1.305, 20.652], [8.648, 2.583, 15.171], [3.181, 3.588, 14.528], [1.734, 0.228, 12.216], [4.704, 0.431, 18.386], [2.374, 10.069, 15.414], [7.935, 8.651, 18.666], [10.144, 3.58, 17.256], [6.54, 5.103, 14.129]]}, "structure_after_r2SCAN": {"cell_angstrom": [10.5, 10.5, 28.0], "elements": "O Si O Si O O O Si O O Si Si O O Si Si O Si O Si O O O O O O Si O O Si Si O Si O O O O O O O O O Si O Si Si Si Si O O O O O O O O Si Si O O O O Si Si O O Si O O O O Si O O Hf O Hf O O O O O O O Hf Hf O Hf O O O O O O O O O O O Hf O Hf O O O Hf Hf O Hf O Hf O O O O Hf O O O O O Hf Hf Hf O Hf O Hf O O O O O Hf Hf O Hf Hf Hf O Hf O Hf O O Hg Hg O Hg O O Hg", "tags": "10011010111001110001011000111001110010000001100101111000100010110011111012112111111111122212211122222221211122212221212122211111222121122221112211111111", "positions_angstrom": [[5.741, 1.524, 12.56], [8.084, 5.656, 6.761], [2.458, 1.23, 7.958], [9.784, 2.167, 14.061], [4.053, 6.144, 10.094], [4.621, 7.228, 5.666], [2.543, 3.163, 9.986], [8.967, 0.831, 7.346], [3.854, 7.271, 12.465], [5.435, 8.335, 10.7], [3.072, 3.498, 11.465], [7.81, 8.662, 6.963], [7.625, 8.585, 8.596], [8.451, 7.24, 10.593], [3.061, 6.402, 11.359], [6.512, 9.128, 9.728], [8.011, 5.58, 8.39], [2.859, 3.557, 5.928], [8.404, 7.239, 6.434], [6.604, 8.649, 14.702], [5.014, 1.647, 7.404], [6.654, 10.23, 14.32], [9.773, 3.065, 12.691], [6.356, 9.006, 6.331], [0.539, 3.223, 8.126], [4.599, 8.04, 8.13], [5.94, 2.627, 11.401], [9.214, 4.769, 10.7], [6.26, 7.884, 13.282], [5.016, 5.669, 6.08], [3.93, 6.607, 8.556], [7.469, 9.637, 10.951], [1.222, 7.405, 9.348], [2.578, 4.983, 11.949], [9.648, 1.973, 6.397], [4.716, 5.544, 7.658], [1.245, 0.924, 10.33], [10.43, 6.488, 9.114], [6.643, 5.344, 5.996], [5.637, 10.237, 8.919], [2.336, 6.854, 8.314], [2.965, 3.714, 7.54], [6.07, 1.26, 8.551], [7.339, 3.308, 11.665], [5.048, 8.345, 12.282], [10.417, 3.417, 6.607], [4.815, 8.59, 6.6], [8.72, 8.656, 11.355], [9.85, 0.458, 8.64], [9.945, 9.614, 10.967], [4.546, 1.127, 14.963], [2.633, 2.471, 12.632], [1.761, 7.214, 10.873], [3.967, 4.629, 5.333], [7.546, 1.38, 7.904], [0.984, 8.976, 9.205], [5.343, 0.479, 13.697], [3.644, 0.997, 6.815], [3.87, 9.921, 6.385], [9.304, 4.615, 6.376], [4.703, 3.655, 11.506], [1.226, 3.705, 5.625], [8.986, 6.002, 9.676], [8.671, 4.113, 12.091], [8.76, 9.914, 6.558], [3.258, 1.998, 5.569], [0.266, 10.298, 9.75], [4.515, 9.784, 12.894], [5.931, 2.094, 9.894], [8.234, 5.207, 13.198], [1.266, 8.228, 18.725], [2.073, 2.758, 8.492], [7.995, 5.59, 18.649], [2.858, 9.001, 20.564], [8.217, 2.117, 16.822], [0.317, 8.234, 15.823], [1.105, 7.887, 20.849], [2.554, 5.574, 16.521], [2.072, 0.295, 17.182], [3.013, 8.09, 16.799], [9.789, 6.193, 17.073], [6.463, 5.983, 16.748], [1.246, 2.84, 18.711], [5.487, 8.263, 15.786], [2.944, 9.363, 18.365], [2.808, 4.275, 18.228], [1.158, 5.408, 18.61], [9.856, -0.026, 21.952], [8.104, 4.072, 22.378], [4.603, 4.071, 22.385], [4.569, 5.27, 14.847], [8.107, 1.266, 22.327], [1.108, 9.326, 22.376], [4.493, 5.481, 18.19], [6.285, 3.248, 16.706], [4.642, 2.999, 18.728], [9.855, 9.002, 20.563], [8.104, 9.324, 22.378], [4.605, 6.514, 22.328], [2.857, 5.221, 21.954], [9.852, 1.224, 20.367], [2.858, -0.029, 21.955], [1.102, 6.515, 22.321], [6.742, 0.712, 17.235], [1.101, 1.267, 22.324], [9.868, 9.184, 14.372], [9.782, 4.646, 18.543], [1.397, 9.244, 13.591], [6.356, -0.028, 21.954], [2.858, 3.752, 20.563], [8.104, 2.636, 20.852], [8.059, 8.295, 15.378], [6.352, 3.752, 20.564], [2.857, 1.225, 20.372], [4.606, 9.322, 22.381], [0.828, 1.946, 16.896], [6.35, 6.475, 20.372], [0.691, 2.403, 14.905], [6.353, 9.003, 20.562], [9.722, 0.813, 16.859], [9.855, 6.474, 20.368], [8.104, 7.887, 20.852], [6.354, 5.22, 21.956], [1.182, 6.992, 17.131], [3.001, 2.902, 16.656], [8.044, 7.102, 17.149], [4.751, 8.422, 18.772], [4.45, 6.554, 16.422], [1.108, 4.073, 22.378], [2.857, 6.475, 20.37], [4.609, 1.265, 22.33], [8.012, 3.037, 18.742], [8.107, 6.513, 22.322], [4.825, 1.848, 16.92], [6.31, 4.479, 18.329], [9.856, 3.75, 20.563], [4.605, 7.884, 20.853], [1.107, 2.636, 20.85], [9.856, 5.221, 21.951], [9.756, 0.558, 13.788], [6.211, 9.904, 18.646], [8.999, 8.302, 12.89], [4.604, 2.634, 20.855], [6.354, 1.226, 20.37], [8.427, 2.503, 14.889], [3.011, 3.59, 14.439], [1.699, 0.202, 12.174], [4.453, 0.307, 18.161], [2.225, 9.997, 15.273], [7.724, 8.506, 18.496], [9.856, 3.44, 17.0], [6.408, 5.122, 13.994]]}, "run_times": ["melt and quench of 2 cells with the learned potential PET-MAD, 64 runs (152 atoms): 1,968 to 5,319 s each on 4 vCPUs (AMD EPYC, Intel Xeon).", "r²SCAN relaxation, 122 runs (152 atoms): 125 to 1,780 s each on 16 vCPUs (AMD EPYC, Intel Xeon).", "HSE06 single point, 4 runs (152 atoms): 335 to 426 s each on 16 vCPUs (AMD EPYC)."]}